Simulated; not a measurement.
{"formula": "ScNi9Al2", "space_group": "P4/mmm", "property": "orbital make-up of the electronic states", "method": {"name": "r²SCAN, with Löwdin's projections of the states", "program": "our DFT code", "known_error": "In our tests on 61 crystals, our DFT code and VASP agreed within 0.05 eV on a centre and 1 point on a share nine times in ten, but another choice of orbitals often changes a share by 10 to 60% of itself, and typically moves a centre by 0.1 eV, or by 0.3 for an early metal's d and 0.7 for a metal's p."}, "notes": ["Our DFT code projects the states on free atoms' orbitals, made orthogonal by Löwdin's method, and our own script averages over energy, so counts and shares are approximate.", "A shell's centre is the mean energy of the middle 80% of its filled states, over all its element's atoms, and its marks are the means around their 10% and 90% points. Its count includes its share of the bonds, so a formally empty shell has one too.", "Energies are from the Fermi level, and states are counted down to −12 eV, or −17 for Sc 3d and Al 3p. A shell may have gaps between its marks, so its centre is a mean and needn't be a level. Weight in a distant band can pull a mark far out, and the centre too.", "Densities of states are of both spins, and are converged to about 5%, except beside narrow peaks and in dips. Those at the Fermi level are averaged over about 0.1 eV, so beside a steep edge they take in its tail.", "The rest of the states lies in shells that aren't named, such as most elements' outer s, or in no orbital, as between the atoms. Most metals' empty p shells aren't projected on, so their neighbours' counts and shares take in part of that weight.", "The d shell of Sc is wide enough to take in part of the neighbours' states, so its weight in the filled states and at the Fermi level can be too high."], "caution": "The crystal's structure or ground state is in some doubt; see the notes after the results.", "structure": {"cell": {"a": 3.591, "c": 10.629}, "sites": [["Sc", "1a", 0, 0, 0], ["Ni", "1c", 0.5, 0.5, 0], ["Ni", "2e", 0, 0.5, 0.5], ["Ni", "2h", 0.5, 0.5, 0.3384], ["Ni", "4i", 0, 0.5, 0.1784], ["Al", "2g", 0, 0, 0.3388]], "relaxed_in": "r²SCAN", "starting_structure": "a calculated one from the Alexandria database"}, "values": {"filled_shells": {"Sc 3d": {"electrons_per_atom": 2.1, "centre_eV": -2.58, "lower_mark_eV": -4.4, "upper_mark_eV": -0.8}, "Ni 3d": {"electrons_per_atom": 8.9, "centre_eV": -2.02, "lower_mark_eV": -3.7, "upper_mark_eV": -0.8}, "Al 3p": {"electrons_per_atom": 2.4, "centre_eV": -4.33, "lower_mark_eV": -7.2, "upper_mark_eV": -1.7}}, "states_at_the_fermi_level_per_eV_per_atom": 0.59, "mean_states_per_eV_per_atom_in_ranges_from_the_fermi_level": {"−1.5 to 0 eV": 1.82, "−0.3 to 0 eV": 0.49, "0 to 0.3 eV": 0.63, "0 to 1.5 eV": 0.42}, "shares_at_the_fermi_level_percent": {"Ni 3d": 84, "Al 3p": 3, "Sc 3d": 3, "the rest": 10}, "states_at_the_fermi_level_per_eV_per_atom_of_its_element": {"Sc 3d": 0.19, "Ni 3d": 0.67, "Al 3p": 0.12}}, "ground_state": {"method": "r²SCAN", "program": "our DFT code", "energy_above_hull_meV_per_atom": 12, "magnetic_order": "ferromagnetic"}, "notes_on_the_results": {"notes": ["Within 1.5 eV of the Fermi level the density of states, per eV and atom and averaged over about 0.1 eV, is highest (3.06) at −1.35 eV. Within 1.5 eV of the Fermi level it is lowest (0.22) at +0.55 eV.", "The remaining notes are on the crystal's structure and ground state.", "DFT often gives a metal weak moments that the real one lacks, so this one's may not be real."]}, "run_times": {"this_property": ["Our DFT code, r²SCAN single point with density of states (12 atoms, 400 k-points, 2,268-point k-mesh for the density of states, spin-polarised): 62 s on 16 vCPUs (AMD EPYC)."]}}